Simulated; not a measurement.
{"formula": "Rb4U3PuSe8", "space_group": "R-3m", "property": "band gap", "method": {"name": "HSE06, without phonons or spin–orbit coupling", "program": "dft", "known_error": "We have no test on such magnets, and in our tests on four magnetic dioxides of actinides HSE06 missed the measured gap by 0.3 eV on average."}, "notes": ["Whether the gap is direct is left open, since the calculated cell is nearly 4 copies of a smaller one, whose bands it folds together.", "HSE06 with spin–orbit coupling isn't set up here for magnets.", "Spin–orbit coupling, which is left out, splits a partly filled f shell, and may change this gap markedly.", "The remaining notes are on the crystal's structure and ground state.", "A partly filled 5f shell has several states in r²SCAN, and a calculation can end in one that is up to 0.1 eV per atom above the lowest, with another gap and another ranking of the magnetic orders.", "The ground state's moments on uranium and plutonium are the spins alone, without the orbital moments that spin–orbit coupling brings. The real moments on uranium and plutonium, and their order, may be quite different, or they may vanish.", "r²SCAN puts the filled 5f levels of uranium and plutonium too high and the empty ones too low, which can close a gap, and then makes its magnetic order unreliable.", "r²SCAN+rVV10 can give a metal moments that are too large, or that the real one lacks, and can choose the wrong order."], "caution": "The crystal's structure or ground state is in some doubt; see the notes after the results.", "structure": {"cell": {"a": 8.634, "c": 23.721}, "sites": [["Rb", "3a", 0, 0, 0], ["Rb", "9e", 0.5, 0, 0], ["U", "9d", 0.5, 0, 0.5], ["Pu", "3b", 0, 0, 0.5], ["Se", "6c", 0, 0, 0.2342], ["Se", "18h", 0.1659, 0.8341, 0.0994]], "relaxed_in": "r²SCAN+rVV10", "starting_structure": "a calculated one from the Alexandria database"}, "values": {"band_gap_eV": 0.71, "gap_type": null, "least_direct_gap_eV": null, "band_gap_with_spin_orbit_eV": null}, "ground_state": {"method": "r²SCAN+rVV10", "program": "dft", "energy_above_hull_meV_per_atom": 0, "band_gap_eV": 0.0, "band_gap_with_spin_orbit_eV": 0.0, "magnetic_order": "ferromagnetic", "kind_of_order_is_decided_in_this_method": false}, "notes_on_the_results": {"notes": ["The structure was relaxed as a metal's, since r²SCAN+rVV10 leaves it no gap.", "The remaining notes are on the crystal's structure and ground state.", "The ground state's bands, in r²SCAN+rVV10, touch or overlap only slightly, and that functional can close a real gap.", "Spin–orbit coupling takes the ground state's density of states at the Fermi level from 0.19 to 0.36 per eV per atom."]}, "run_times": {"this_property": ["HSE06 single point with band energies, with its SCF unconverged, 2 runs (16 atoms, 36 k-points, bands at 8 k-points, spin-polarised): 3.9 to 6.3 min each on 32 vCPUs (Intel Xeon).", "PBEsol+U single point, with its SCF unconverged (16 atoms, 9 k-points, spin-polarised): 14 min on 4 vCPUs (Intel Xeon).", "PBEsol+U single point, 2 runs (16 atoms, 9 k-points, spin-polarised): 77 s to 14 min each on 4 vCPUs (Intel Xeon).", "PBEsol+U search for the lowest filling of the orbitals (16 atoms, 9 k-points, spin-polarised, light settings): 10 min on 16 vCPUs (Intel Xeon).", "HSE06 single point with band energies, 2 runs (16 atoms, 36 k-points, bands at 8 k-points, spin-polarised): 3.5 to 4.4 h each on 32 vCPUs (Intel Xeon).", "Together these used 264 vCPU-hours."]}}